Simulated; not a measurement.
{"formula": "Ti3Nb2B6", "space_group": "Cmmm", "property": "Bader charges", "method": {"name": "r²SCAN, with Bader's analysis of the density", "program": "our DFT code", "known_error": "In our tests on over 100 crystals, our DFT code's and VASP's mean charges of an element differed by 0.01 e in the median, and by about 0.3 e at most, in perchlorates, where our DFT code's match a calculation with all the electrons."}, "notes": ["Sites are numbered by element in the order of the structure's list, and are given only where an element's atoms differ by 0.05 e or more.", "A Bader charge is not an oxidation state: in a salt it's usually smaller, and in an alloy it also counts how the atoms share the space.", "Our own script averages the atoms' charges, and gives any maximum of the density on a bond between two like atoms of a non-metal or metalloid to those atoms.", "Electrons between the atoms, as in an electride, count as an atom's unless the density has a maximum there."], "structure": {"cell": {"a": 3.073, "b": 22.567, "c": 3.275}, "sites": [["Ti", "2a", 0, 0, 0], ["Ti", "4i", 0, 0.3875, 0], ["Nb", "4j", 0, 0.1926, 0.5], ["B", "4i", 0, 0.272, 0], ["B", "4j", 0, 0.0797, 0.5], ["B", "4j", 0, 0.4611, 0.5]], "relaxed_in": "r²SCAN", "starting_structure": "a calculated one from the Open Quantum Materials Database"}, "values": {"mean_charges_e": {"Ti": 1.44, "Nb": 0.93, "B": -1.03}, "charges_of_unlike_sites_e": {"Ti1": 1.54, "Ti2": 1.38, "B1": -1.1, "B2": -1.14, "B3": -0.84}, "mean_basin_volumes_Å3": {"Ti": 9.0, "Nb": 13.8, "B": 9.8}}, "ground_state": {"method": "r²SCAN", "program": "our DFT code", "energy_above_hull_meV_per_atom": 0, "magnetic_order": "none"}, "run_times": {"this_property": ["Our DFT code, r²SCAN single point with Bader charges (11 atoms, 960 k-points): 13 s on 16 vCPUs (AMD EPYC)."]}}